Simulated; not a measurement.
{"formula": "C14H14CuN8O12", "space_group": "P-1", "property": "magnetic ordering temperature, exchange couplings and magnons", "method": {"name": "r²SCAN+rVV10 fit to collinear orders' energies, with a classical Monte Carlo", "program": "The DFT code and UppASD 6.0.2", "known_error": "Our tests had too few crystals with such spins to give its error."}, "notes": ["These values belong to the calculated collinear order, which may well not be the real one, and another order would have others.", "The couplings are from the energies of collinear orders, with the relaxed crystal held. 12 runs were made, in cells of up to 98 atoms. The k-meshes have 12 to 18 points.", "This fit gave KCuF₃ five times its measured temperature, so with spins on Cu its temperatures may be far too high.", "The model leaves out anisotropy, which can hold a collinear order against a small gain.", "The Curie–Weiss temperature is much rougher than an ordering temperature, and can have the wrong sign where couplings compete.", "A coupling's neighbours are the number of such pairs that an atom of its first site has, on average.", "With the same couplings, quantum spins S would have mean-field and Curie–Weiss temperatures (S + 1)/S times as large as these classical ones.", "The remaining notes are on the crystal's structure and ground state.", "Without a U, the gap in r²SCAN+rVV10 of a compound with moments on an open d shell can be several times too narrow.", "r²SCAN+rVV10 can choose the wrong magnetic order, or give one to a crystal that really has none."], "caution": "Some of these results are doubtful; see the notes after them.", "structure": {"cell": {"a": 6.998, "b": 7.925, "c": 8.911, "alpha": 71.21, "beta": 80.53, "gamma": 86.91}, "sites": [["Cu", "1a", 0, 0, 0], ["C", "2i", 0.1667, 0.7489, 0.8427], ["C", "2i", 0.1646, 0.18, 0.5606], ["C", "2i", 0.1758, 0.0036, 0.655], ["C", "2i", 0.2332, 0.2159, 0.3975], ["C", "2i", 0.2539, 0.8736, 0.5841], ["C", "2i", 0.3119, 0.0876, 0.327], ["C", "2i", 0.324, 0.9126, 0.4216], ["O", "2i", 0.1424, 0.5099, 0.352], ["O", "2i", 0.1601, 0.3001, 0.8782], ["O", "2i", 0.1832, 0.8511, 0.1366], ["O", "2i", 0.276, 0.4307, 0.1481], ["O", "2i", 0.4232, 0.1483, 0.9219], ["O", "2i", 0.4329, 0.3978, 0.7257], ["N", "2i", 0.1232, 0.919, 0.8186], ["N", "2i", 0.2171, 0.3967, 0.2922], ["N", "2i", 0.2434, 0.7154, 0.7064], ["N", "2i", 0.3389, 0.2825, 0.8425], ["H", "2i", 0.1069, 0.2854, 0.6074], ["H", "2i", 0.1456, 0.6457, 0.9576], ["H", "2i", 0.1562, 0.7263, 0.2001], ["H", "2i", 0.298, 0.593, 0.7009], ["H", "2i", 0.3243, 0.8611, 0.1022], ["H", "2i", 0.3593, 0.1268, 0.1987], ["H", "2i", 0.383, 0.8094, 0.3719]], "relaxed_in": "r²SCAN+rVV10", "starting_structure": "a measured one from the Crystallography Open Database"}, "values": {"curie_temperature_K": null, "mean_field_temperature_K": null, "curie_weiss_temperature_K": -0.13, "model_keeps_the_order": false, "magnon_bandwidth_meV": null, "mean_spins_with_what_they_induce_μB": {"Cu": 1.0}, "chief_couplings": [{"pair": "Cu–Cu", "distance_Å": 7.0, "neighbours": 2, "J_meV": 0.0}, {"pair": "Cu–Cu", "distance_Å": 7.92, "neighbours": 2, "J_meV": 0.0}, {"pair": "Cu–Cu", "distance_Å": 8.91, "neighbours": 2, "J_meV": -0.02}]}, "ground_state": {"method": "r²SCAN+rVV10", "program": "dft", "energy_above_hull_meV_per_atom": 437, "magnetic_order": "ferromagnetic", "kind_of_order_is_decided_in_this_method": false}, "notes_on_the_results": {"notes": ["They are fitted to E = −Σ J e·e over pairs of unit vectors, so a positive J favours parallel spins. There are 3 couplings, out to 8.9 Å, which take in those of longer bonds. The fit misses the energies by 0.00 meV per spin, where those energies span 0.05 meV per spin.", "All of one atom's couplings add up to: Cu −0.03 meV.", "Cooled in UppASD, the model ends in another collinear order, 0.05 meV per spin below this order. In that state the Cu–Cu pairs at 8.91 Å that are parallel in this order have a mean cosine of −1.00.", "In a classical Monte Carlo (UppASD) the cooled state orders at 0.11 K, against 0.22 K in mean field. Since that state isn't the collinear order that was calculated, neither of its temperatures is given as a value. The order's stiffness depends on distant couplings, which stand in for all longer ones, so the Monte Carlo's figure is rough.", "The remaining notes are on the crystal's structure and ground state.", "Its volume ends 7% smaller than in the measured structure from which it began. The calculation leaves out thermal and zero-point expansion.", "The magnetic order is undecided, since the lowest states are too close to rank with confidence."]}, "run_times": {"this_property": ["r²SCAN+rVV10 single point, 12 runs (98 atoms, spin-polarised): from 16 s (12 k-points) to 57 s (18 k-points) on 16 vCPUs, summing to 7.3 min.", "UppASD, classical Heisenberg Monte Carlo temperature scan with the model's ground state (1 spin and 3 couplings per cell, supercells of some thousands of spins): 48 s on 16 vCPUs (AMD EPYC).", "Together these used 2.2 vCPU-hours."]}}